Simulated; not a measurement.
{"formula": "FeSi2", "space_group": "P4/mmm", "property": "dilute substitutional solute", "of": {"solute": "Ga"}, "method": {"name": "r²SCAN supercell, relaxed in a fixed cell and corrected for its strain", "program": "dft", "known_error": "In pure non-magnetic metals, plain r²SCAN missed 22 measured heats of solution by 0.13 eV on average and up to 0.5, 32 changes of volume by 0.6 Å³ and up to 3.8, with transition metals' the worst, and 18 bindings with a vacancy by 0.07 eV and up to 0.2, and all three heats at saturation were 0.3 to 0.7 eV too high; no compound was checked; no magnet was checked in this functional."}, "notes": ["One atom of Ga took the place of one of Si or Fe in a ferromagnetic supercell of 54 atoms that repeats every 9.5 Å, and the atoms were relaxed in the fixed cell. Each of two unlike sites was calculated.", "The remaining notes are on the crystal's structure and ground state.", "A real form can lie above another if it is made at high pressure or temperature. DFT can also misrank two forms, as r²SCAN puts rutile above anatase, and hcp Co above bcc.", "r²SCAN puts the magnetic metals Cr, Fe and Co too low in energy beside many of their compounds, so one that has been made can seem unstable, most of all where that element is among its competing phases."], "caution": "The crystal's structure or ground state is in some doubt; see the notes after the results.", "values": {"replaces": "Si", "heat_of_solution_from_its_element_eV": 0.03, "chemical_potential_of_the_replaced_atom_for_that_heat_from_its_element_eV": -0.09, "heat_of_solution_at_saturation_eV": 0.03, "change_of_volume_Å3_per_solute_atom": 2.6}, "structure": {"cell": {"a": 2.684, "c": 5.102}, "sites": [["Fe", "1a", 0, 0, 0], ["Si", "2h", 0.5, 0.5, 0.2708]], "relaxed_in": "r²SCAN", "starting_structure": "a calculated one from the Materials Project"}, "ground_state": {"method": "r²SCAN", "program": "dft", "energy_above_hull_meV_per_atom": 71, "magnetic_order": "ferromagnetic", "kind_of_order_is_decided_in_this_method": false}, "notes_on_the_results": {"notes": ["Its heat of solution on Si is 0.03 eV, counted from α-Ga (space group Cmce). That is for the growth of the host that favours the solute most, with a chemical potential, counted from the element at 0 K, of −0.09 eV for Si, in equilibrium with solid FeSi from the Materials Project. The heat would be 2.90 eV on Fe, in the growth that favours each. So those differences needn't be site preferences. The Ga prefers the site of Si to that of Fe by 3.05 eV where the host is grown poorest in Si, and the site of Si to that of Fe by 2.79 eV where it is poorest in Fe. None of the compounds of Ga that were calculated would form first in that growth, so the heat at saturation is the same. With little or no cost even then, it may dissolve far beyond the dilute limit, or form a compound that isn't listed.", "With the Ga on Si, relaxing moves the nearest atoms: 6 Si by 0.01 Å outwards on average; 4 Fe by 0.05 Å outwards. The Ga ends 0.10 Å off the site, and as nearest neighbours has 6 Si at 2.31 to 2.86 Å and 4 Fe at 2.46 Å. By the cell's stress and the host's bulk modulus, each atom of Ga would swell the crystal by 2.6 Å³, or 21% of a mean atom's volume. The Ga has next to no moment. It changes the crystal's net moment by −1.22 μB.", "On Fe the Ga would change the volume by +11.9 Å³, and has 8 Si at 2.50 Å and 4 Fe at 2.64 Å.", "No site between the atoms was calculated. Each cell was relaxed again after the Ga had been pushed 0.3 Å off its place, so that no symmetry could hold it. That gained no more than 0.02 eV. A lower form may still have been missed. Zero-point motion and the entropy of vibrations are left out.", "The remaining notes are on the crystal's structure and ground state.", "The crystal lies 71 meV per atom above another structure of this formula, a measured one (COD 2106045) in space group Cmce.", "The magnetic order is undecided, since the lowest states are too close to rank with confidence. DFT often gives a metal weak moments that the real one lacks, so this one's may not be real."]}, "run_times": {"this_property": ["Choice of a supercell: 2 s on 16 vCPUs (Intel Xeon).", "r²SCAN single point, 4 runs (spin-polarised): from 10 s (3 atoms, 3,888 k-points) to 6.0 min (54 atoms, 6×6×6 k-mesh) on 4 vCPUs, summing to 6.6 min.", "r²SCAN single point (54 atoms, 6×6×6 k-mesh, spin-polarised): 3.6 min on 16 vCPUs (AMD EPYC).", "r²SCAN relaxation in a fixed cell, 2 runs (54 atoms, 3×3×3 k-mesh, spin-polarised): 38 s (5 steps) and 53 s (6 steps) on 16 vCPUs (AMD EPYC).", "r²SCAN relaxation in a fixed cell, 2 runs (54 atoms, 3×3×3 k-mesh, spin-polarised): 91 s (5 steps) and 2.2 min (4 steps) on 4 vCPUs (Intel Xeon 6975P-C).", "r²SCAN relaxation in a fixed cell, 2 runs (54 atoms, 3×3×3 k-mesh, spin-polarised): 90 s (6 steps) and 99 s (5 steps) on 16 vCPUs (AMD EPYC).", "Together these used 2.9 vCPU-hours.", "Its runs, timed or not, include those on the perfect crystal, but not any shared ones behind its elements' energies and its competing phases."]}}